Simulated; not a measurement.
{"formula": "Y5Sb3", "space_group": "P6_3/mcm", "property": "Bader charges", "method": {"name": "r²SCAN+rVV10, with Bader's analysis of an all-electron density by linearised augmented plane waves (LAPW), on the structure that was relaxed by PAW", "program": "The DFT code, after a first analysis in the DFT code", "known_error": "LAPW is used since a first analysis by PAW showed a very flat density between the atoms. There a small change of the density can create, remove or multiply the electrons outside the atoms, and the DFT code warns that even a small error or strain can change an atom's charge by over 1 e. We give no figure for LAPW's own error, and these values are for one functional, one volume and one k-mesh, and for its default basis. A larger basis can still change or remove a faint maximum."}, "notes": ["A Bader charge is not an oxidation state: in a salt it's usually smaller, and in an alloy it also counts how the atoms share the space.", "Our own script averages the atoms' charges, and gives any maximum of the density on a bond between two like atoms of a non-metal or metalloid to those atoms.", "Electrons between the atoms, as in an electride, count as an atom's unless the density has a maximum there.", "The values leave out spin–orbit coupling."], "caution": "The crystal's structure or ground state is in some doubt; see the notes after the results.", "values": {"mean_charges_e": {"Y": 1.27, "Sb": -2.12}, "mean_basin_volumes_Å3": {"Y": 20.0, "Sb": 39.5}}, "structure": {"cell": {"a": 8.953, "c": 6.298}, "sites": [["Y", "4d", "1/3", "2/3", 0], ["Y", "6g", 0.2485, 0, 0.25], ["Sb", "6g", 0.6125, 0, 0.25]], "relaxed_in": "r²SCAN+rVV10", "starting_structure": "a calculated one from the Materials Project"}, "ground_state": {"method": "r²SCAN+rVV10", "program": "dft", "energy_above_hull_meV_per_atom": 0, "magnetic_order": "ferromagnetic", "kind_of_order_is_decided_in_this_method": false}, "notes_on_the_results": {"notes": ["LAPW finds under 0.02 electrons per formula unit in maxima of the density that belong to no atom, but a small change of the density could enlarge them.", "A run by PAW on the same build, with a cutoff of 700 eV, has no electrons outside the atoms, and the same charges within 0.01 e.", "The LAPW run was spin-polarised, and its cell of 16 atoms ended with an absolute magnetisation of 2.83 μB, for the first analysis's 2.78.", "The remaining notes are on the crystal's structure and ground state.", "Learned potentials relaxed some other structures of this formula and put them higher, and DFT didn't calculate them, so one may still be lower.", "The magnetic order is undecided, since the lowest states are too close to rank with confidence. DFT often gives a metal weak moments that the real one lacks, so this one's may not be real."]}, "run_times": {"this_property": ["r²SCAN+rVV10 single point with Bader charges (16 atoms, 288 k-points, spin-polarised): 64 s on 16 vCPUs (AMD EPYC).", "r²SCAN+rVV10 all-electron LAPW single point with Bader charges (16 atoms, 288 k-points, spin-polarised): 34 min on 4 vCPUs (Intel Xeon).", "r²SCAN+rVV10 single point with Bader charges (16 atoms, 288 k-points, spin-polarised, 700 eV cutoff): 5.2 min on 4 vCPUs (Intel Xeon).", "Together these used 2.9 vCPU-hours."]}}